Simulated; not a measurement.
{"formula": "Ca2ZnSi2O7", "space_group": "P-42_1m", "property": "vacancy", "of": {"defect": "Zn vacancy", "charge": 0}, "method": {"name": "r²SCAN supercell, relaxed in a fixed cell", "program": "dft", "known_error": "In 25 pure metals the vacancy's energy was 0.3 eV from the measured one on average and up to 1.1 eV off, and five vacancies other than O's in compounds with a gap were 0.2 to 1.1 eV too low; no alloy or metallic compound was checked, and of magnetic compounds only two oxides, whose O vacancies were 0.3 and 0.9 eV too high."}, "notes": ["It is in a supercell of 96 atoms that repeats every 11.0 Å.", "In the compound the chemical potential of Zn is at most its element's, and wherever it is lower, the vacancy costs less by as much.", "Only the neutral defect was calculated, though in a crystal with a gap a charged one may cost less.", "The remaining notes are on the crystal's structure and ground state.", "The gap in r²SCAN is typically 20 to 30% too narrow, by our tests."], "caution": "Some of these results are doubtful; see the notes after them.", "values": {"formation_energy_with_its_atom_put_in_its_element_eV": 6.79, "element_as": "hcp Zn (space group P6_3/mmc)", "change_of_net_moment_muB": 0.0}, "structure": {"cell": {"a": 7.81, "c": 4.992}, "sites": [["Ca", "4e", 0.1681, 0.6681, 0.4967], ["Zn", "2a", 0, 0, 0], ["Si", "4e", 0.359, 0.859, 0.066], ["O", "2c", 0, 0.5, 0.8167], ["O", "4e", 0.3584, 0.8584, 0.746], ["O", "8f", 0.0823, 0.1852, 0.7796]], "relaxed_in": "r²SCAN", "starting_structure": "a measured one from the Crystallography Open Database"}, "ground_state": {"method": "r²SCAN", "program": "dft", "energy_above_hull_meV_per_atom": 8, "magnetic_order": "none"}, "notes_on_the_results": {"notes": ["Those differ slightly, which adds to the error of any difference between the runs, and can by itself fail a check.", "With no atom moved, it would take 8.42 eV in a run without spin, and perhaps far less with spin.", "Relaxing moves the nearest atoms: 4 O by between 0.30 Å inwards and 0.04 Å outwards. That counts only the distance from the site, and the whole move is up to 1.05 Å. The distances that shorten by 0.4 Å or more, to under 3.6 Å, are 1 O–O from 3.14 to 1.47 Å, 1 Ca–O from 4.24 to 3.47 Å, 2 Ca–O from 4.11 to 3.51 Å, 1 O–Si from 3.63 to 2.60 Å, 1 O–Si from 3.75 to 2.68 Å, 1 O–Si from 3.63 to 3.23 Å and 9 more, which may include new bonds. One further O atom moves by 0.7 Å.", "The crystal's gap in r²SCAN is 4.73 eV, and the vacancy leaves 2.0 empty states in it, about 3.9 eV above the valence band. Its filled levels lie up to about 0.2 eV above the valence band.", "A learned potential (PET-OMat) gave DFT its first guess, and found no other low minimum by pushing the atoms around this vacancy. Two further starting structures for DFT had a new bond between two of the vacancy's anions. One of those gave the lowest form. Also relaxed: the same site from a starting structure with bonded anions, 0.55 eV higher (its largest move is O's 0.52 Å); the same site from its first guess, 0.77 eV higher (its largest move is O's 0.52 Å)."]}, "run_times": {"this_property": ["The learned potential PET-OMat, relaxations of a supercell with a vacancy (95 atoms, 1 defect position): 4.9 min on 16 vCPUs (AMD EPYC).", "r²SCAN relaxation in a fixed cell, 8 runs (9 k-points): from 52 s (95 atoms, 10 steps) to 4.0 min (95 atoms, spin-polarised, 11 steps) on 16 vCPUs, summing to 13 min.", "r²SCAN single point, 15 runs (95 atoms): from 16 s (9 k-points) to 2.7 min (9 k-points, spin-polarised) on 16 vCPUs, summing to 18 min.", "r²SCAN single point, 2 runs (24 atoms): 9 s (36 k-points) and 12 s (64 k-points) on 4 vCPUs (AMD EPYC).", "r²SCAN single point, 2 runs (95 atoms, 9 k-points, spin-polarised): 1.9 to 4.2 min each on 16 vCPUs.", "Together these used 11 vCPU-hours.", "Its runs, timed or not, include those on the perfect crystal, but not any shared ones behind its element's energy."]}}